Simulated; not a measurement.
{"formula": "PtZn5", "space_group": "Cmmm", "property": "relaxed structure and formation energy", "method": {"name": "r²SCAN", "program": "our DFT code", "known_error": "On alloys and other crystals with few anions or none in our tests, it missed measured formation enthalpies by 0.05 eV per atom and volumes by 1.5% on average. Its competing phases and elements may have used any of our builds. Put on one zero, their energies agreed within 0.13 meV per atom in nine of ten, but about one magnetic run in fifty ended in another state."}, "notes": ["A learned potential took the relaxation's first steps, and DFT finished it. No distortion of lower symmetry was looked for, except any that an order of spins or orbitals brings, so the crystal may be unstable against one.", "The values with spin–orbit coupling rest on a further run, with no atom moved. All the others leave it out. In our tests on six compounds, our DFT code and VASP differed by 0.01 eV per atom on average in the coupling's effect on the formation energy.", "The hull is built from a list of measured and predicted phases of these elements, in the same method. Most of those were relaxed by a learned potential and then loosely by DFT, which in a few left the potential's cell as it was.", "In our tests the cohesive energies of 22 transition metals missed by 0.4 eV per atom on average, and a compound carries its elements' errors in proportion.", "The states at the Fermi level are averaged over about 0.1 eV.", "A label such as Zn1 counts that element's sites, in the structure's order.", "The formation energy is relative to fcc Pt and hcp Zn."], "caution": "Some of these results are doubtful; see the notes after them.", "structure": {"cell": {"a": 3.83, "b": 11.546, "c": 3.789}, "sites": [["Pt", "2a", 0, 0, 0], ["Zn", "2c", 0.5, 0, 0.5], ["Zn", "4i", 0, 0.3349, 0], ["Zn", "4j", 0, 0.1687, 0.5]], "relaxed_in": "r²SCAN", "before_relaxation": {"source": "a calculated one from the Alexandria database", "space_group": "Cmmm", "cell": {"a": 3.956, "b": 11.69, "c": 3.78}, "sites": [["Pt", "2a", 0, 0, 0], ["Zn", "2c", 0.5, 0, 0.5], ["Zn", "4i", 0, 0.3348, 0], ["Zn", "4j", 0, 0.1696, 0.5]]}}, "values": {"formation_energy_eV_per_atom": -0.269, "energy_above_hull_meV_per_atom": 55, "cohesive_energy_eV_per_atom": 2.44, "band_gap_eV": 0.0, "states_at_fermi_level_per_eV_per_atom": 0.24, "unenhanced_sommerfeld_coefficient_mJ_per_K2_per_mol_of_atoms": 0.56, "density_g_per_cm3": 10.35, "volume_Å3_per_atom": 13.96, "magnetic_order": "none", "formation_energy_with_spin_orbit_eV_per_atom": -0.258, "band_gap_with_spin_orbit_eV": 0.0, "states_at_fermi_level_with_spin_orbit_per_eV_per_atom": 0.24, "dimensions_of_bonding": 3, "is_polar": false, "nearest_neighbours_Å": {"Zn–Zn": 2.68, "Pt–Zn": 2.69}, "neighbours": {"Pt": "12 Zn (4 at 2.69, 4 at 2.70 and 4 at 2.72 Å) [cuboctahedron]", "Zn1": "8 Zn (4 at 2.69 and 4 at 2.73 Å) and 4 Pt at 2.69 Å [cuboctahedron]", "Zn2": "10 Zn (6 at 2.69, 2 at 2.70 and 2 at 2.74 Å) and 2 Pt at 2.70 Å [cuboctahedron]", "Zn3": "10 Zn at 2.68 to 2.73 Å and 2 Pt at 2.72 Å [cuboctahedron]"}, "shortest_distances_of_other_pairs_Å": {"Pt–Pt": 3.79}, "lowest_mixture_of_other_formulas": [{"formula": "Pt2Zn11", "space_group": "I-43m", "share_of_atoms": 0.867, "formation_energy_eV_per_atom": -0.306, "structure_is_by_analogy": true}, {"formula": "PtZn3", "space_group": "I4/mmm", "share_of_atoms": 0.133, "formation_energy_eV_per_atom": -0.441, "structure_is_from": "the Materials Project"}], "energy_above_that_mixture_meV_per_atom": 55}, "notes_on_the_results": {"notes": ["Another structure of this formula, one from Alexandria in space group P-62m, lies 23 meV per atom below the crystal. That structure has a formation energy of −0.292 eV per atom and 14.0 Å³ per atom, and is listed with 6 atoms in its primitive cell. On its own mesh of k-points, that structure's gap is zero in r²SCAN.", "No lower state came from starting with parallel or opposed spins."]}, "run_times": {"relaxation_and_ground_state": ["The learned potential PET-MAD, first guess at the structure, which DFT may not use (6 atoms): 12 s on 4 vCPUs (Intel Xeon).", "Our DFT code, r²SCAN single point, 10 runs: from 5 s (6 atoms, 120 k-points, spin-polarised) to 21 s (12 atoms, 200 k-points, spin-polarised, light settings) on 4 vCPUs (Intel Xeon), summing to 1.9 min.", "Our DFT code, r²SCAN single point, 2 runs (12 atoms, spin-polarised, light settings): 6 s (200 k-points) and 6 s (270 k-points) on 16 vCPUs.", "Our DFT code, r²SCAN relaxation (6 atoms, 480 k-points, 6 steps): 14 s on 4 vCPUs (Intel Xeon).", "Our DFT code, r²SCAN relaxation (6 atoms, 972 k-points, 5 steps): 7 s on 16 vCPUs (Intel Xeon).", "Our DFT code, r²SCAN single point with band energies (6 atoms, 540 k-points, bands at 375 k-points): 21 s on 4 vCPUs (Intel Xeon).", "Our DFT code, r²SCAN single point with density of states (6 atoms, 256 k-points, 2,048-point k-mesh for the density of states): 19 s on 4 vCPUs (Intel Xeon).", "Our DFT code, r²SCAN+SOC single point with density of states (6 atoms, 256 k-points, 2,048-point k-mesh for the density of states): 16 s on 16 vCPUs (Intel Xeon).", "Together these used 22 vCPU-minutes."]}}